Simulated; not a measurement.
{"formula": "Y4RhS3", "space_group": "Cmmm", "property": "optical response and colour of a metal", "method": {"name": "r²SCAN", "program": "dft", "known_error": "In our tests on 21 metals, its reflectance near 633 nm missed the measured one by 4 percentage points in the median, but by 19 to 28 in copper, TiN and AuAl₂, and in an earlier test by 38 in VN."}, "notes": ["The spectrum is that of independent particles, without local fields or spin–orbit coupling. The free electrons' damping isn't calculated, but taken as 0.1 eV. The transitions between bands are smeared by 0.1 eV, and their lifetimes, which would smooth peaks and dips, are left out.", "A reflectance is a flat surface's at normal incidence, and the colour is that of its mirror reflection in daylight. They and ε are means over polarisations. The film is free-standing and has that mean ε, and the sunlight is AM1.5G. The sphere is far smaller than the wavelength, and a value for a range is a mean over photon energy. The dip is the lowest clear local minimum from 390 to 750 nm, and its place is only rough.", "The lowest plasmon is taken as the first energy at which ε₁ rises through zero with an ε₂ under 2, or under 5 if that zero is sharp. The strongest peak of energy loss can lie far higher. Over 8 eV ε₁ often grazes zero, so the plasmon can be many eV wide, and another zero could have counted. Its energy hasn't been tested against measurement."], "structure": {"cell": {"a": 7.996, "b": 11.259, "c": 3.907}, "sites": [["Y", "4g", 0.2605, 0, 0], ["Y", "4j", 0, 0.2535, 0.5], ["Rh", "2c", 0.5, 0, 0.5], ["S", "2d", 0, 0, 0.5], ["S", "4e", 0.25, 0.25, 0]], "relaxed_in": "r²SCAN", "starting_structure": "a calculated one from the Alexandria database"}, "values": {"unscreened_plasma_energy_of_free_electrons_eV": 2.99, "least_unscreened_plasma_energy_over_polarisations_eV": 2.5, "polarisation_of_plasmon_and_onset": "along c", "lowest_plasmon_eV": 12.68, "interband_onset_eV": null, "reflectance_percent": {"450 nm": 37, "550 nm": 36, "633 nm": 26, "650 nm": 25}, "permittivity_at_633_nm": {"ε1": 5.6, "ε2": 5.2}, "dip_in_reflectance": {"wavelength_nm": 670, "reflectance_percent": 25}, "interband_ε2": {"0.5 eV": 47, "0.75 eV": 28, "1 eV": 14, "1.25 eV": 8.7, "1.5 eV": 5.9, "2 eV": 5.5, "3 eV": 7.0, "5 eV": 7.3}, "colour_CIELAB": {"L*": 65, "a*": -8, "b*": -3, "C*": 9}, "sunlight_absorbed_by_an_opaque_piece_percent": 55, "daylight_through_a_10_nm_film_percent": 44, "width_of_hyperbolic_range_eV": 0.0, "absorption_of_a_small_sphere_in_water_um2_per_um3": {"400 to 700 nm": 19, "700 to 1350 nm": 15}, "mean_interband_ε2_from_800_to_2500_nm": 19}, "ground_state": {"method": "r²SCAN", "program": "dft", "energy_above_hull_meV_per_atom": 44, "magnetic_order": "none"}, "notes_on_the_results": {"notes": ["The free electrons' plasma energy is 2.99 eV (3.1 along a, 2.5 along b and 3.3 along c). The plasmon is given for light polarised along c, where the crystal conducts best. That polarisation's ε₁ first rises through zero at 1.73 eV, but with an ε₂ of 6.4 that is too damped to count as a plasmon. The lowest zero that is sharp, or has little loss, is the plasmon at 12.68 eV.", "Up to 8 eV, the mean ε₂ of the transitions between bands has local peaks of 11 at 2.5 eV and 8.4 at 5.8 eV. For light polarised along c, the ε₂ of the transitions between bands is already over 1 at 0.3 eV, the lowest energy that is looked at, so no onset is given. A clear window, in which it stays under 1 just above the plasmon, is looked for only where the plasmon lies under 5 eV.", "At 633 nm, depending on the polarisation, it reflects 20% along a, 30% along b and 29% along c, a contrast of 10 points.", "Between 0.5 and 5 eV, a small sphere of it in water absorbs with its most prominent peak at 1.52 eV, where its cross-section for each volume is 24 μm² per μm³ and ε is −2.8 + 4.1i for the polarisation that absorbs most. By 5 eV that cross-section has risen further, to 32. The sphere's plasmon needs ε₁ near −3.5 and a small ε₂.", "From 6.40 eV to 7.62 eV, ε₁ is negative for one polarisation and positive for another, and that is the widest of several such stretches. But to count as hyperbolic it has to be larger in size than ε₂ in both, and no such range is 0.05 eV wide. Within that stretch it comes nearest at 6.72 eV, where ε is −0.11 + 6.3i along a, 1.0 + 4.4i along b and −1.6 + 6.7i along c."]}, "run_times": {"this_property": ["r²SCAN single point with independent-particle optics (8 atoms, 336 k-points, 168-point k-mesh for the optics, 117 bands, k·p interpolation between the k-points): 60 s on 4 vCPUs (AMD EPYC)."]}}